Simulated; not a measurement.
{"formula": "CaBi2O4", "space_group": "C2/m", "property": "effective masses", "method": {"name": "r²SCAN without spin–orbit coupling or phonons, as the bare bands' conductivity masses, averaged over each edge's carriers at 300 K", "program": "The DFT code and BoltzTraP2 26.3.1", "known_error": "We have no test on bands as narrow as its holes', whose masses depend strongly on the functional, and whose real carriers often hop as small polarons, while in our tests the electrons' masses of 12 semiconductors were 8% off HSE06's."}, "notes": ["A carrier's mass is the harmonic mean over directions.", "The distance to the next band is the least at one k-point, among the states within 0.1 eV of the edge.", "Spin–orbit coupling on its heavy atoms can change the masses markedly.", "Coordinates of k are in the reciprocal axes of the conventional cell."], "values": {"electron_mass_mₑ": 0.51, "electron_masses_by_direction_mₑ": {"at 14° from the normal to the bc plane": 0.36, "along b": 0.45, "at 14° from c": 1.1}, "electron_density_of_states_mass_mₑ": 0.56, "effective_density_of_conduction_states_at_300_K_per_cm3": 1e+19, "conduction_bottom_at": "zone-boundary point k = (1, 0, 0)", "distance_to_the_next_conduction_band_eV": 2.13, "hole_mass_mₑ": 3.3, "hole_masses_by_direction_mₑ": {"at 21° from the normal to the ab plane": 1.9, "along b": 4.1, "at 21° from a": 6.8}, "hole_density_of_states_mass_mₑ": 5.9, "effective_density_of_valence_states_at_300_K_per_cm3": 3.6e+20, "valence_top_at": "near k = (0.3, 0, −0.17)", "distance_to_the_next_valence_band_eV": 0.12}, "structure": {"cell": {"a": 11.241, "b": 3.519, "c": 6.653, "beta": 112.82}, "sites": [["Ca", "2a", 0, 0, 0], ["Bi", "4i", 0.2131, 0, 0.7294], ["O", "4i", 0.1831, 0, 0.3236], ["O", "4i", 0.368, 0, 0.0434]], "relaxed_in": "r²SCAN", "starting_structure": "a calculated one from the Alexandria database"}, "ground_state": {"method": "r²SCAN", "program": "dft", "energy_above_hull_meV_per_atom": 27, "magnetic_order": "none"}, "notes_on_the_results": {"notes": ["The remaining notes are on the crystal's structure and ground state.", "The crystal lies 27 meV per atom above another structure of this formula, one from the Materials Project in space group C2/c.", "Without spin–orbit coupling, a wide gap in r²SCAN of an oxide of Bi is typically within about 10% of the measured edge of absorption."]}, "run_times": {"this_property": ["r²SCAN single point with band energies, 3 runs (7 atoms, 80 k-points): from 5 s (bands at 1 k-point) to 10 s (bands at 260 k-points) on 4 vCPUs (AMD EPYC), summing to 24 s.", "r²SCAN single point with band energies, 3 runs (7 atoms, 80 k-points): from 4 s (bands at 320 k-points) to 9 s (bands at 301 k-points) on 16 vCPUs (AMD EPYC), summing to 20 s.", "BoltzTraP2, band interpolation and Boltzmann transport (7 atoms, 3 bands, 645 irreducible k-points): 11 s on 4 vCPUs (AMD EPYC).", "Together these used 7.7 vCPU-minutes."]}}